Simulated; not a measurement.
{"formula": "KCu4AsS4", "space_group": "P2_1", "property": "relaxed structure and ground state", "method": {"name": "PBE", "program": "VASP 6.6.1", "in_general": "The crystal is relaxed with density functional theory in VASP, a plane-wave PAW code, using PBE, a GGA functional, with spin. DFT starts from a learned potential's guess (PET-MAD or PET-OMat) where that lies near the starting structure, and from the starting structure too where the guess goes far. A few collinear magnetic orders are tried wherever a moment survives, and the relaxation keeps the starting symmetry unless such an order lowers it. All this is at 0 K, for perfectly ordered crystals, without zero-point energy, spin–orbit coupling, a Hubbard U or long-range dispersion forces. VASP gives the energies, forces and stresses, and our own optimiser moves the atoms and the cell, with the stress corrected for the finite cutoff."}, "values": {"volume_Å3_per_atom": 20.03, "density_g_per_cm3": 4.12, "formation_energy_eV_per_atom": -0.382, "band_gap_eV": 1.26, "least_direct_gap_eV": 1.28, "magnetic_order": "none"}, "structure": {"cell": {"a": 6.58, "b": 6.458, "c": 9.682, "beta": 103.2}, "sites": [["K", "2a", 0.1699, 0, 0.136], ["Cu", "2a", 0.1348, 0.4983, 0.3896], ["Cu", "2a", 0.2059, 0.1497, 0.5472], ["Cu", "2a", 0.4191, 0.1215, 0.8752], ["Cu", "2a", 0.4796, 0.8612, 0.5116], ["As", "2a", 0.3013, 0.649, 0.7453], ["S", "2a", 0.0376, 0.4491, 0.6012], ["S", "2a", 0.1128, 0.9136, 0.8078], ["S", "2a", 0.3483, 0.447, 0.9462], ["S", "2a", 0.4399, 0.6257, 0.3416]], "relaxed_in": "PBE", "starting_structure": "a measured one from the Crystallography Open Database", "before_relaxation": {"space_group": "P2_1", "cell": {"a": 6.616, "b": 6.387, "c": 9.557, "beta": 103.38}, "sites": [["K", "2a", 0.1787, 0, 0.1367], ["Cu", "2a", 0.1379, 0.4965, 0.3891], ["Cu", "2a", 0.2065, 0.1414, 0.5634], ["Cu", "2a", 0.426, 0.1211, 0.8755], ["Cu", "2a", 0.4773, 0.8515, 0.5144], ["As", "2a", 0.2947, 0.6365, 0.7478], ["S", "2a", 0.035, 0.4436, 0.6034], ["S", "2a", 0.1169, 0.9042, 0.8069], ["S", "2a", 0.3341, 0.4398, 0.9491], ["S", "2a", 0.4385, 0.6191, 0.3415]]}}, "measured": ["Measured at an unlisted temperature: a = 6.616 Å, b = 6.387 Å, c = 9.557 Å and β = 103.38° (Yao et al., Journal of Solid State Chemistry, 2012; COD 1562758). The relaxed volume is 1.9% larger. In the measured cell, the relaxed fractional coordinates put every atom within 0.16 Å of its measured place."], "notes_on_the_results": {"notes": ["Relaxed KCu₄AsS₄: space group P2_1, 20 atoms in the primitive cell, 20.03 Å³ per atom, 4.12 g/cm³", "Neighbours: K has 7 S at 3.16 to 3.75 Å, 2 Cu at 3.40 and 3.67 Å and 2 As at 3.54 and 3.67 Å [2 more S at 4.30 to 4.31 Å]. Cu1 has 4 S (3 at 2.28 to 2.31 and 1 at 3.13 Å) and 3 Cu (1 at 2.64, 1 at 2.65 and 1 at 2.70 Å) [CuS₄, with angles of 86 to 131°; 1 more S at 3.73 Å]. Cu2 has 4 S (3 at 2.29 to 2.35 and 1 at 3.13 Å) and 4 Cu at 2.64 to 2.70 Å. Cu3 has 4 S at 2.29 to 2.48 Å [CuS₄ tetrahedron, angles 103 to 113°]. Cu4 has 2 S at 2.21 Å (169° apart), 3 Cu (2 at 2.65 and 1 at 2.67 Å) and 1 As at 3.10 Å [1 more As at 3.65 Å]. As has 3 S (1 at 2.27, 1 at 2.30 and 1 at 2.35 Å), 2 Cu at 3.10 and 3.32 Å and 1 K at 3.54 Å. S1 has 4 Cu (3 at 2.29 to 2.35 and 1 at 3.13 Å), 1 As at 2.35 Å and 1 K at 3.17 Å. S2 has 1 As at 2.27 Å, 3 Cu (1 at 2.28, 1 at 2.39 and 1 at 3.13 Å) and 2 K at 3.16 and 3.37 Å. S3 has 2 Cu at 2.29 and 2.32 Å, 1 As at 2.30 Å and 3 K (1 at 3.34, 1 at 3.46 and 1 at 3.75 Å). S4 has 5 Cu at 2.21 to 2.48 Å and 1 K at 3.37 Å.", "DFT ends in this structure both from the starting structure and from a learned potential's guess.", "Formation energy: −0.382 eV per atom, from bcc K (space group Im-3m), fcc Cu (space group Fm-3m), grey As (space group R-3m) and orthorhombic S₈ (space group Fddd).", "Magnetism: no moments survive from a start with parallel spins.", "Band gap (PBE): 1.26 eV, indirect, from a point near k = (0.13, 0, −0.07) to the zone-boundary point k = (0, 0, 0.5). The least direct gap is 1.28 eV, at a point near k = (0.18, 0.01, −0.2). Here k is in the reciprocal axes of the conventional cell."]}, "run_times": {"this_calculation": ["VASP, PBE single point, 3 runs (20 atoms): from 57 s (12 k-points, spin-polarised, light settings) to 95 s (48 k-points) on 32 vCPUs (AMD EPYC), summing to 3.6 min.", "The learned potential PET-OMat, finite-difference Hessian to precondition DFT's relaxation, 2 runs (20 atoms): 11 to 12 s each on 4 vCPUs (AMD EPYC).", "VASP, PBE relaxation, 2 runs (20 atoms, 12 k-points, 5 steps): 2.2 to 2.6 min each on 32 vCPUs.", "VASP, PBE single point with band energies (20 atoms, 24 k-points, bands at 153 k-points): 4.4 min on 32 vCPUs (Intel Xeon).", "Together these used 6.8 vCPU-hours."]}}